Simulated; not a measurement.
{"material": "amorphous Hf₆₉Lu₂₄Zr₇ oxide", "nominal_atomic_percent": {"Hf": 23.96, "Lu": 8.33, "O": 65.28, "Zr": 2.43}, "how_its_cells_were_made": "The learned potential PET-MAD-S 1.6 cooled 6 melts of about 100 atoms (starting temperature 4300 to 4500 K) at 94 to 300 K/ps, with its pressure corrected to DFT's, to 45% of their starting temperature, and then to 300 K in a few ps. VASP, in r²SCAN+rVV10 without spin, then relaxed each glass's atoms and volume at 0 K. Springs kept the hot anions from pairing. So fast a quench leaves more disorder than a real glass has, and the composition may really crystallise or unmix.", "cell": "Number 5 of 6. One cell's values scatter about the glass's.", "atoms_in_the_cell": {"Hf": 24, "Lu": 10, "O": 67, "Zr": 2}, "structure": {"method": "A learned potential's quench, last relaxed in r²SCAN+rVV10 by our DFT code.", "cubic_cell_side_angstrom": 11.191, "positions_angstrom": {"Hf": [[9.25, 8.73, 2.07], [3.51, 1.69, 0.19], [1.38, 4.22, 10.29], [9.82, 6.9, 10.53], [7.57, 5.43, 8.93], [9.0, 10.16, 10.37], [5.65, 3.87, 10.55], [9.31, 0.64, 1.8], [8.84, 4.89, 3.17], [9.99, 4.01, 6.48], [11.13, 0.97, 5.12], [6.82, 7.14, 4.45], [5.18, 1.2, 5.93], [1.55, 6.79, 7.0], [6.67, 1.3, 8.8], [3.12, 5.01, 1.61], [0.95, 10.98, 0.05], [0.21, 6.42, 2.34], [1.59, 7.56, 10.16], [3.77, 6.37, 4.44], [0.05, 9.67, 7.89], [8.05, 1.54, 4.59], [8.94, 3.11, 10.91], [3.56, 4.49, 8.01]], "Lu": [[1.29, 8.74, 4.35], [5.94, 2.82, 2.45], [7.64, 10.25, 6.7], [0.35, 3.05, 2.15], [2.73, 0.39, 3.23], [0.38, 1.81, 8.5], [2.49, 3.18, 5.19], [9.33, 7.31, 6.59], [6.46, 6.97, 1.21], [6.41, 10.44, 2.44]], "O": [[3.6, 4.02, 10.02], [10.85, 11.08, 9.52], [9.9, 1.64, 3.62], [5.58, 5.59, 5.26], [1.66, 8.46, 8.31], [4.6, 3.72, 1.09], [10.9, 4.81, 3.5], [7.06, 3.3, 0.68], [6.3, 5.8, 10.55], [2.11, 9.19, 0.07], [4.39, 3.09, 6.61], [2.69, 6.21, 8.62], [10.96, 5.71, 6.82], [6.94, 5.44, 2.81], [8.52, 3.55, 4.93], [2.23, 3.07, 0.86], [1.76, 3.51, 8.37], [10.31, 10.09, 0.85], [7.36, 3.24, 9.39], [7.48, 1.33, 2.64], [2.67, 7.62, 5.58], [8.67, 7.03, 8.7], [2.13, 6.89, 3.0], [6.54, 0.01, 4.89], [5.65, 4.76, 8.16], [2.03, 1.13, 10.05], [2.88, 6.62, 0.2], [1.41, 2.09, 3.72], [7.81, 10.45, 0.89], [5.26, 8.9, 1.2], [6.1, 2.66, 4.62], [0.18, 8.25, 6.25], [8.43, 8.19, 0.09], [7.76, 10.85, 8.9], [6.99, 2.09, 6.92], [0.15, 7.47, 0.61], [7.4, 8.25, 5.98], [2.93, 9.46, 3.07], [1.05, 5.0, 1.17], [2.72, 5.19, 6.17], [0.39, 2.8, 6.0], [0.93, 10.76, 4.23], [4.5, 6.44, 2.12], [8.75, 6.29, 4.66], [10.78, 8.15, 3.26], [5.0, 7.88, 4.19], [5.52, 0.15, 7.58], [3.43, 1.13, 5.11], [7.37, 8.25, 2.8], [0.07, 1.1, 1.32], [9.35, 6.38, 1.79], [5.21, 1.77, 10.12], [3.26, 4.44, 3.56], [0.56, 0.21, 6.99], [9.19, 0.5, 5.86], [4.76, 1.06, 2.06], [8.9, 1.11, 10.92], [8.1, 5.02, 7.01], [10.63, 8.6, 9.66], [9.81, 2.97, 8.06], [9.39, 9.35, 7.39], [8.96, 5.08, 10.35], [0.38, 5.91, 9.79], [8.91, 10.36, 3.18], [11.04, 3.06, 10.47], [2.58, 0.24, 1.14], [9.41, 3.36, 1.67]], "Zr": [[6.44, 4.04, 6.22], [3.43, 8.3, 1.56]]}}, "density": {"method": "The volume that VASP's r²SCAN+rVV10 gave after the learned potential's quench.", "known_error": "It was 4% from the measured density (root mean square) in 45 oxide glasses and dense films.", "g_per_cm3": 8.63}, "thermal_conductivity": {"method": "Calculated by the harmonic theory of Allen and Feldman, in r²SCAN+rVV10 without spin, by our plane-wave PAW DFT code. That relaxed the cell's atoms again at its volume, to 0.003 eV/Å, and found its force constants by perturbation theory, at 500 eV and Γ. They were interpolated to 4×4×4 wavevectors, with the long-ranged forces of the Born charges. A mode's diffusivity sums its couplings to the others by the heat flux, and we gave that sum's delta function a Gaussian's standard deviation of 1 meV, which is four spacings of the lower half of the modes. The modes have Bose–Einstein statistics, and the structure is frozen at every temperature. Anharmonicity, the long free paths of sound waves, any electrons' heat and a film's interfaces are left out.", "known_error": "It usually reads low, and it failed its check on films. For about 55 bulk oxide glasses at room temperature, it gave a median 0.8 of the measured value, and 0.65 to 1.1 for eight in ten. About a quarter of those were measured as diffusivities, which we multiplied by our own heat capacities. For 19 oxide and nitride films the median was 0.8 too, but that range was 0.5 to 1.6, and it predicted the changes between one laboratory's films no better than assuming none. In–Zn and In–Ga–Zn oxides read 0.45 to 0.75, and no oxide of Hf or Zr could be checked. Other temperatures are nearly unchecked, and the cold values can be much lower still, as Si₃N₄'s was at 100 K.", "at_300_k_w_per_m_k": 0.724, "along_x_y_and_z_at_300_k_w_per_m_k": [0.753, 0.703, 0.718], "by_temperature_w_per_m_k": {"100 K": 0.368, "150 K": 0.499, "200 K": 0.598, "250 K": 0.672, "300 K": 0.724, "400 K": 0.791, "500 K": 0.827, "600 K": 0.85}}, "dielectric_response": {"method": "Perturbation theory in r²SCAN+rVV10 by our DFT code, on a shifted 2×2×2 mesh, with the ions' part from the harmonic modes at Γ. One soft mode can dominate that part in a cell.", "known_error": "These weren't themselves checked against measurements. In 356 oxide cells both constants were a median 2% above those of a method in VASP, whose static constant erred by about 25% against measured oxides. That one was 1.6 to 1.8 times too high for five of nine films with much La or Zr, and only 0.4 to 0.6 of the four highest measured constants, those of Nb₂O₅, SrTa₂O₆, LaLuO₃ and a bismuth borate.", "electronic_dielectric_constant": 3.99, "static_dielectric_constant": 18.0, "mean_born_charges_e": {"Hf": 4.73, "Lu": 3.76, "O": -2.39, "Zr": 4.71}}, "notes_on_the_results": {"remarks": ["1 of the 6 melts showed Bragg peaks at first, and ended amorphous only when cooled again, faster."]}, "run_times": ["r²SCAN+rVV10 relaxation, perturbation theory with a field and Allen–Feldman sums in our DFT code (103 atoms): 982 s on 16 vCPUs (AMD EPYC)."]}